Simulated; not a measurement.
{"reaction": "Hf(MeCp)2Me(OMe) + HF → Hf(MeCp)MeF(OMe) + MeCpH", "what": "Exchange of MeCp in methoxo(methyl)bis(methylcyclopentadienyl)hafnium with HF, in the gas", "ligands": {"MeCp": "methylcyclopentadienyl", "Me": "methyl", "OMe": "methoxo"}, "about": "Each species is calculated as one uncharged molecule in vacuum, in its lowest form found, whatever its form in a real solid, liquid or vapour. Molecules are chosen to fill series, and some have never been made.", "series": ["Exchange of MeCp in Hf(MeCp)2Me(OMe) with a co-reactant, in the gas"], "method": {"program": "The DFT code, in Gaussian basis sets, with all electrons and scalar relativity (X2C).", "structures": "Shapes, conformers and spins were searched with the learned potential OrbMol-v2. The lowest few of each spin were then relaxed in PBE0-D3(BJ), which also gave the harmonic vibrations. That used x2c-TZVPPall on C and H, and the energies' basis on other atoms.", "energies": "Single points on those structures, each with a search for lower electronic states, in x2c-TZVPPall (quadruple zeta from K on) with added diffuse functions, and with no counterpoise correction. Open shells are unrestricted, and so is a singlet where that lowers it. Each species has the spin that is lowest in ωB97M-V, which is the main method. ωB97M(2) is a double hybrid.", "CCSD(T)": "On restricted Hartree–Fock orbitals, in x2c-TZVPPall, plus MP2's change on going to x2c-QZVPPall with added diffuse functions. Hf to Hg instead have cc-pwCVTZ-PP and cc-pwCVQZ-PP, with core potentials. The valence is correlated, with any shells just under it, and the rest is frozen. It isn't extrapolated to a complete basis.", "thermal_terms": "An ideal gas at 1 bar, of rigid rotors with PBE0-D3(BJ)'s unscaled harmonic vibrations. The entropy of modes under about 100 cm⁻¹ is damped by Grimme's formula. Only one conformer counts, so entropies and free energies of floppy molecules are rough. All the methods share these terms, and the spin–orbit shift.", "charges_and_bond_orders": "Intrinsic charges and spin populations come from the DFT code's own form of intrinsic atomic orbitals, and bond orders are Wiberg–Mayer indices in similar orbitals.", "spin_orbit_coupling": "Its shift is that of self-consistent two-component PBE0, in a triple-zeta basis with spin–orbit core potentials on heavy atoms. A light degenerate radical has its first-order lowering instead, and a free F, Cl or Br atom has its hydride's shift plus that lowering (an atom's from the DFT code's built-in PBE atom)."}, "check_against_measurements": "This reaction counts as unchecked, as the check had too few cases like it. On 30 measured exchange enthalpies (nearly all the mean, per ligand, of replacing all of a centre's halides, methyls or hydrides with HF or water), ωB97M-V is off by a mean of 5 kJ/mol (11%), and passes the marks that were set beforehand.", "check_of_the_search": "Of 139 random reactions that were searched again, with 2.5 times the effort and other random starts, 0 of 263 species and 2 of 32 saddles came out over 4 kJ/mol lower. The largest fall in a barrier was 41 kJ/mol (13%). The reaction enthalpies moved by a mean of 0.1 kJ/mol (0.04%). That leaves out 1 whose repeat hadn't ended.", "products_less_reactants": {"enthalpy_at_298_K_kJ_per_mol": {"ωB97M-V": -41.6, "PBE0-D3(BJ)": -43.5, "r²SCAN-D4": -57.0, "ωB97M(2)": -28.6, "CCSD(T)": -43.8}, "agreement": "The 5 values agree on its sign. They span 28 kJ/mol, or 68% of ωB97M-V's.", "its_parts_kJ_per_mol": {"ωB97M-V electronic energy": -39.7, "spin–orbit shift": -0.1, "PBE0-D3(BJ) zero-point energy": 0.5, "heating to 298 K": -2.3}, "PBE0-D3(BJ)_entropy_at_298_K_J_per_mol_K": 70, "ωB97M-V_Gibbs_energy_at_1_bar_kJ_per_mol": {"298 K": -62, "500 K": -76, "700 K": -89}, "D3(BJ)_dispersion's_part_of_PBE0's_value_kJ_per_mol": 27.3}, "barrier": {"path": "One step, in the reactant's spin, in which one molecule of the co-reactant binds to the centre, and passes a hydrogen to the leaving ligand's donor atom. No other mechanism was searched, and one may be faster. Any complex of the two reactants isn't calculated here. Where a Lewis acid meets a base such as NH3 or H2O, the barrier from their complex can be higher by 100 kJ/mol or more.", "search": "It's the lowest found in 32 tries with the learned potential OrbMol-v2, refined in PBE0-D3(BJ). Only the potential's own saddle, which lies close by, was followed downhill to both sides.", "check_against_measurements": "This kind of step is unchecked, as the check had no such case. A check on 9 measured activation energies (of β-hydride elimination from alkyls of B, Al and Ga, and of the decay of SiH4, Si2H6 and GeH4) missed its marks, as only 5 gave a saddle in PBE0. With ωB97M-V added for such saddles, 9 of the same cases give one, and ωB97M-V is off by a mean of 10 kJ/mol (6.3%), and most on Si2H6, whose saddle lies under its products. Its changes between like molecules are 83% off, and too few are clear for a verdict.", "from_the_separate_reactants_to_the_saddle_without_tunnelling": {"enthalpy_at_298_K_kJ_per_mol": {"ωB97M-V": 48.6, "PBE0-D3(BJ)": 40.9, "r²SCAN-D4": 24.7, "ωB97M(2)": 58.8}, "agreement": "The 4 values agree on its sign. They span 34 kJ/mol, or 70% of ωB97M-V's.", "no_value": {"CCSD(T)": "A run failed, or lacked memory."}, "its_parts_kJ_per_mol": {"ωB97M-V electronic energy": 59.5, "spin–orbit shift": 0.0, "PBE0-D3(BJ) zero-point energy": -7.1, "heating to 298 K": -3.8}, "PBE0-D3(BJ)_entropy_at_298_K_J_per_mol_K": -138, "ωB97M-V_Gibbs_energy_at_1_bar_kJ_per_mol": {"298 K": 90, "500 K": 120, "700 K": 151}, "D3(BJ)_dispersion's_part_of_PBE0's_value_kJ_per_mol": -2.2}, "saddle_in_PBE0-D3(BJ)": {"imaginary_wavenumber_cm⁻¹": 538, "breaking": [{"bond": "F–H", "length_Å": 1.127, "order": 0.41}, {"bond": "Hf–C", "length_Å": 3.701, "order": 0.04}], "forming": [{"bond": "C–H", "length_Å": 1.433, "order": 0.31}, {"bond": "Hf–F", "length_Å": 2.183, "order": 0.34}], "moving_hydrogen's_intrinsic_charge_e": 0.4, "centre's_intrinsic_charge_e": 1.48, "atoms_Å": "Hf 0.000 0.000 0.000; C 2.446 -0.511 -0.211; C 1.839 -1.632 0.398; C 2.089 -2.128 1.782; C 0.970 -2.201 -0.562; C 1.048 -1.441 -1.750; C 1.965 -0.395 -1.531; H 3.130 0.167 0.278; H 1.229 -2.678 2.167; H 2.296 -1.305 2.466; H 2.949 -2.802 1.799; H 0.339 -3.062 -0.402; H 0.493 -1.620 -2.655; H 2.233 0.375 -2.239; C 0.753 3.474 1.032; C -0.664 3.260 1.081; C -1.553 3.603 2.224; C -1.025 2.594 -0.079; C 0.143 2.437 -0.902; C 1.216 3.018 -0.236; H 1.314 4.096 1.717; H -1.238 3.097 3.141; H -2.582 3.309 2.019; H -1.541 4.677 2.428; H -2.032 2.317 -0.350; H 0.150 2.083 -1.924; H 2.237 3.064 -0.587; C -1.562 -0.085 -1.632; H -1.825 -1.135 -1.806; H -1.291 0.334 -2.606; H -2.486 0.410 -1.313; C -1.758 -1.818 2.033; O -1.148 -0.865 1.239; H -1.373 -2.822 1.817; H -2.838 -1.827 1.858; H -1.583 -1.606 3.093; F 0.881 1.026 1.713; H 0.894 2.138 1.530"}}, "rates": {"method": "Transition-state theory for this one path, with no tunnelling or recrossing, for a free precursor molecule in 100 Pa of the co-reactant. It's capped where the step or its reverse would outrun the collisions of hard spheres 5 Å across. Where the two bind by over about 90 kJ/mol, most of the precursor can be held as their complex, and reacts more slowly than this. It's the forward rate alone, in the high-pressure limit, so a small molecule at a reactor's pressure can be far slower, and a surface far faster. The rates aren't checked against measurements, and an error of 10 kJ/mol changes one 8-fold at 300 °C. The methods share their entropies, whose error can be tenfold too, and isn't in the spread.", "200 °C": {"log10_of_the_rate_per_s": {"ωB97M-V": -2.8, "PBE0-D3(BJ)": -2.0, "r²SCAN-D4": -0.2, "ωB97M(2)": -3.9}, "spread_across_methods_in_powers_of_ten": 3.8, "in_ωB97M-V": {"set_by": "the saddle", "ΔH_kJ_per_mol": 48, "log10_of_the_prefactor_of_exp(−ΔH/RT)_per_s": 2.5}}, "300 °C": {"log10_of_the_rate_per_s": {"ωB97M-V": -1.9, "PBE0-D3(BJ)": -1.2, "r²SCAN-D4": 0.3, "ωB97M(2)": -2.8}, "spread_across_methods_in_powers_of_ten": 3.1, "in_ωB97M-V": {"set_by": "the saddle", "ΔH_kJ_per_mol": 48, "log10_of_the_prefactor_of_exp(−ΔH/RT)_per_s": 2.5}}, "400 °C": {"log10_of_the_rate_per_s": {"ωB97M-V": -1.3, "PBE0-D3(BJ)": -0.7, "r²SCAN-D4": 0.6, "ωB97M(2)": -2.0}, "spread_across_methods_in_powers_of_ten": 2.6, "in_ωB97M-V": {"set_by": "the saddle", "ΔH_kJ_per_mol": 49, "log10_of_the_prefactor_of_exp(−ΔH/RT)_per_s": 2.5}}}, "species": [{"species": "Hf(MeCp)2Me(OMe)", "name": "methoxo(methyl)bis(methylcyclopentadienyl)hafnium", "formula": "C14H20HfO", "spin": "singlet", "starts_relaxed": {"by the learned potential": 32, "by DFT, until clearly higher": 2}, "in_PBE0-D3(BJ)": {"bonds_to_the_centre": [{"ligand": "MeCp", "count": 1, "binds": "by 5 of its 5 possible donor atoms", "distances_Å": {"Hf–C": [2.508, 2.51, 2.52, 2.522, 2.525]}, "sum_of_those_bonds'_orders": 1.16, "ligand's_intrinsic_charge_e": -0.29}, {"ligand": "MeCp", "count": 1, "binds": "by 5 of its 5 possible donor atoms", "distances_Å": {"Hf–C": [2.5, 2.523, 2.529, 2.535, 2.554]}, "sum_of_those_bonds'_orders": 1.14, "ligand's_intrinsic_charge_e": -0.3}, {"ligand": "Me", "count": 1, "distances_Å": {"Hf–C": 2.26}, "bond_order": 0.82, "relaxed_force_constant_N_per_m": 170, "ligand's_intrinsic_charge_e": -0.39}, {"ligand": "OMe", "count": 1, "distances_Å": {"Hf–O": 1.934}, "bond_order": 0.99, "relaxed_force_constant_N_per_m": 313, "ligand's_intrinsic_charge_e": -0.36}], "angles_degrees": {"C–Hf–MeCp": [104, 105], "C–Hf–O": [97], "MeCp–Hf–MeCp": [130], "MeCp–Hf–O": [107, 109]}, "centre's_charge_e": {"intrinsic": 1.33, "Bader": 2.29}, "dipole_moment_D": 2.04, "highest_filled_level_eV": -6.29, "orbital_gap_eV": 6.01, "zero_point_energy_kJ_per_mol": 790.4, "entropy_at_298_K_J_per_mol_K": 582, "strongest_harmonic_infrared_bands_[cm⁻¹,km/mol]": [[811, 141], [822, 84], [1224, 367], [2979, 123], [3051, 102]], "atoms_Å": "Hf 0.000 0.000 0.000; C 2.431 -0.615 0.109; C 1.762 -1.563 0.911; C 1.928 -1.745 2.382; C 0.950 -2.336 0.046; C 1.121 -1.867 -1.270; C 2.034 -0.794 -1.234; H 3.131 0.123 0.471; H 0.998 -2.056 2.857; H 2.259 -0.822 2.861; H 2.678 -2.512 2.593; H 0.292 -3.135 0.352; H 0.623 -2.244 -2.148; H 2.366 -0.215 -2.081; C 0.967 2.083 0.989; C -0.403 2.140 1.335; C -0.972 2.070 2.710; C -1.127 2.266 0.137; C -0.213 2.337 -0.942; C 1.083 2.240 -0.415; H 1.783 1.994 1.690; H -0.298 1.550 3.392; H -1.924 1.540 2.711; H -1.139 3.074 3.108; H -2.204 2.282 0.055; H -0.473 2.430 -1.985; H 2.003 2.256 -0.978; C -1.355 -0.337 -1.777; H -1.679 -1.383 -1.809; H -0.898 -0.114 -2.747; H -2.256 0.278 -1.695; C -1.746 -1.641 2.180; O -1.209 -0.683 1.346; H -1.254 -2.616 2.062; H -2.812 -1.782 1.966; H -1.654 -1.343 3.232"}}, {"species": "HF", "name": "hydrogen fluoride", "formula": "HF", "smiles": "F", "spin": "singlet"}, {"species": "Hf(MeCp)MeF(OMe)", "name": "fluoro(methoxo)(methyl)(methylcyclopentadienyl)hafnium", "formula": "C8H13FHfO", "spin": "singlet", "starts_relaxed": {"by the learned potential": 32, "by DFT, until clearly higher": 4}, "in_PBE0-D3(BJ)": {"bonds_to_the_centre": [{"ligand": "MeCp", "count": 1, "binds": "by 5 of its 5 possible donor atoms", "distances_Å": {"Hf–C": [2.487, 2.496, 2.511, 2.52, 2.527]}, "sum_of_those_bonds'_orders": 1.1, "ligand's_intrinsic_charge_e": -0.33}, {"ligand": "Me", "count": 1, "distances_Å": {"Hf–C": 2.222}, "bond_order": 0.84, "relaxed_force_constant_N_per_m": 190, "ligand's_intrinsic_charge_e": -0.4}, {"ligand": "F", "count": 1, "distances_Å": {"Hf–F": 1.919}, "bond_order": 0.8, "relaxed_force_constant_N_per_m": 366, "ligand's_intrinsic_charge_e": -0.51}, {"ligand": "OMe", "count": 1, "distances_Å": {"Hf–O": 1.901}, "bond_order": 1.07, "relaxed_force_constant_N_per_m": 410, "ligand's_intrinsic_charge_e": -0.32}], "angles_degrees": {"C–Hf–F": [103], "C–Hf–MeCp": [110], "C–Hf–O": [102], "F–Hf–MeCp": [113], "F–Hf–O": [108], "MeCp–Hf–O": [119]}, "centre's_charge_e": {"intrinsic": 1.55, "Bader": 2.47}, "dipole_moment_D": 2.67, "highest_filled_level_eV": -7.08, "orbital_gap_eV": 6.78, "zero_point_energy_kJ_per_mol": 499.0, "entropy_at_298_K_J_per_mol_K": 513, "strongest_harmonic_infrared_bands_[cm⁻¹,km/mol]": [[482, 54], [613, 111], [819, 102], [1233, 458], [3009, 114]], "atoms_Å": "Hf 0.000 0.000 0.000; C 1.478 2.026 0.246; C 2.015 1.283 -0.827; C 3.353 0.626 -0.872; C 1.043 1.285 -1.856; C -0.070 2.046 -1.428; C 0.198 2.500 -0.123; H 1.962 2.187 1.199; H 4.135 1.364 -1.065; H 3.399 -0.122 -1.664; H 3.584 0.128 0.071; H 1.143 0.790 -2.812; H -0.974 2.222 -1.992; H -0.459 3.091 0.494; C -1.323 0.504 1.712; H -0.816 1.047 2.515; H -1.699 -0.435 2.136; H -2.196 1.096 1.419; F 1.262 -1.229 0.760; C -1.931 -1.491 -2.168; O -1.168 -0.996 -1.122; H -1.577 -2.482 -2.467; H -1.880 -0.829 -3.040; H -2.979 -1.579 -1.866"}}, {"species": "MeCpH", "name": "1-methylcyclopentadiene", "formula": "C6H8", "smiles": "CC1=CC=CC1", "spin": "singlet"}], "run_times": ["search over shapes, conformers and spins, with the learned potential OrbMol-v2, 4 runs (2 to 36 atoms): 10 to 341 s each on 4 vCPUs (AMD EPYC).", "PBE0-D3(BJ) relaxations and vibrations, in the DFT code, 2 runs (24 to 36 atoms): 464 to 785 s each on 16 vCPUs (AMD EPYC).", "single points in four functionals, with PBE0's charges and bond orders, in the DFT code, 3 runs (24 to 38 atoms): 102 to 280 s each on 16 vCPUs (AMD EPYC).", "PBE0-D3(BJ) relaxations and vibrations, in the DFT code, 2 runs (2 to 14 atoms): 4 to 38 s each on 4 vCPUs (AMD EPYC).", "single points in four functionals, with PBE0's charges and bond orders, in the DFT code, 2 runs (2 to 14 atoms): 9 to 54 s each on 4 vCPUs (AMD EPYC).", "PBE0 single points without and with spin–orbit coupling, in the DFT code, 2 runs (36 to 38 atoms): 19 to 22 s each on 16 vCPUs (AMD EPYC).", "CCSD(T) in a triple-zeta basis, and MP2 in a quadruple-zeta one, in the DFT code, 2 runs (24 to 36 atoms): 40 to 155 s each on one H200.", "PBE0 single points without and with spin–orbit coupling, in the DFT code, 2 runs (2 to 14 atoms): 3 to 6 s each on 4 vCPUs (AMD EPYC).", "CCSD(T) in a triple-zeta basis, and MP2 in a quadruple-zeta one, in the DFT code (2 atoms): 3 s on 4 vCPUs (AMD EPYC).", "PBE0 single points without and with spin–orbit coupling, in the DFT code (24 atoms): 15 s on 8 vCPUs (AMD EPYC).", "CCSD(T) in a triple-zeta basis, and MP2 in a quadruple-zeta one, in the DFT code (14 atoms): 27 s on 16 vCPUs (AMD EPYC).", "search for the saddle point, with the learned potential OrbMol-v2 (38 atoms): 1,504 s on 4 vCPUs (AMD EPYC).", "PBE0-D3(BJ) saddle search and vibrations, in the DFT code (38 atoms): 396 s on 16 vCPUs (AMD EPYC).", "CCSD(T), not tried on CPUs once it had given no value on a GPU: 1 s on 4 vCPUs (AMD EPYC)."]}